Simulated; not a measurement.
{"material": "amorphous SiO₂/largely crystalline HfO₂ with an oxide layer of 75% Sr and 25% Ga", "family": "dipole layers between amorphous silica and largely crystalline hafnia", "design": {"dopant": "Sr", "codopant": "Ga", "share": 25}, "added_cations_1e14_per_cm2": {"Ga": 1.81, "Sr": 5.44}, "method": "Learned potentials made this structure. NEP89 quenched the two films, and PET-MAD relaxed them, and then, with every mass set to 25 u, melted the middle of the stack at 5000 K, held it at 3200 K for 4.5 ps, cooled it to 1400 K in 9 ps and then to 100 K, and relaxed it. r²SCAN at 500 eV (PAW, Γ point, dipole correction) then relaxed it for up to 12 steps, towards 0.12 eV/Å. Atoms tagged 0 stayed where the potentials put them, and those tagged 2 moved as one body. The undoped stacks' and crystalline oxides' values were calculated beforehand in the DFT code, with the same PAW files. A threshold shift is the vacuum step of a blank, which is the same stack with a layer of HfO₂, less this stack's.", "check_against_measurements": "This method missed its check: for six elements, differences between mean shifts were 0.32 V off, where 0.25 was allowed and predicting no change gives 0.44. That supports a large change's direction, and not its size. The other quantities are unchecked. No measured shift was compared for Ga. Measured with Sr alone, in other stacks: the most negative of five caps of unknown dose (Kirsch et al., Applied Physics Letters, 2008), whose shifts were 0.25 to 0.6 V in size (Sivasubramani et al., VLSI Symposium 2007).", "limits": "There is no silicon channel, gate metal or fixed charge, and the layer was put at the interface by hand. The potentials have no explicit long-range electrostatics. PET-MAD's energies favour large dipoles more than r²SCAN's do, so it probably exaggerates differences between layers. The slab's free faces can set its gap. The melt's height is fixed by an assumed volume for each oxide, which the added thickness mostly repeats.", "note": "This is one small glass. Its step scatters from glass to glass by 0.6 to 1.2 V, depending on the layer, so only the mean of many is a prediction. A state's shares are as the DFT code divides it among the atoms, and another division would give other shares.", "zero_of_the_shifts": "The blank only adds HfO₂ to HfO₂, which should shift nothing, yet its vacuum step lies 0.26 ± 0.05 V from that of the stack with no layer, for an unknown cause. So the zero of these shifts is unsure by about that much, and those from the blank were mostly more negative than the measured ones.", "threshold_shift_of_all_cells_V": {"mean": -0.777, "standard_error": 0.074, "cells": 128, "mean_from_the_stack_with_no_layer": -0.512}, "r2SCAN": {"vacuum_step_hafnia_less_silica_eV": -0.463, "slab_gap_eV": 3.694, "highest_filled_state_shares": {"Si": 0.0, "O": 0.93, "Hf": 0.06, "Sr": 0.01, "Ga": 0.0}, "lowest_empty_state_shares": {"Si": 0.11, "O": 0.63, "Hf": 0.03, "Sr": 0.18, "Ga": 0.05}, "threshold_shift_V": -1.39, "largest_force_left_eV_per_angstrom": 0.048, "dopants": {"Ga": {"effective_coordination_number": 3.97, "oxygen_bond_angstrom": 1.847, "share_of_its_oxygens_on_Si": 0.75, "share_of_its_oxygens_on_Hf": 0.25}, "Sr": {"effective_coordination_number": 5.04, "oxygen_bond_angstrom": 2.536, "share_of_its_oxygens_on_Si": 0.52, "share_of_its_oxygens_on_Hf": 0.48}}, "Si_O_Si_bridges": 42, "oxygens_on_one_Si": 12, "O_O_bonds": 0}, "structure_from_the_learned_potentials": {"cell_angstrom": [10.5, 10.5, 29.0], "elements": "Si Si Si O O O O O Si O O O O O O O O O Si O Si O O O Si O O O O O Si O Si O O Si Si O Si Si Si O O O Si O O O Si O O Si O Si Si O O O O O O O O Si O O O Si Si O Si Si Hf O O Hf Hf O Hf O O O O O O Hf O Hf O Hf Hf O O Hf Hf O O O O Hf O O Hf O O O O Hf Hf Hf O Hf O O O O O Hf O O O O O Hf O Hf Hf O Hf O O O Hf O Hf O O O O O Hf O O O O O Sr O O Sr O O O Ga O Sr Sr Ga O Sr Sr", "tags": "10100011001001011011010010101011010110001111011001101101000110010101100012212221222112122222121212221112112111221111212111212122111122222121112111111111111111111", "positions_angstrom": [[5.485, 0.289, 13.301], [5.356, 6.507, 5.918], [5.606, 1.484, 9.198], [4.18, 5.397, 5.757], [1.628, 4.806, 5.685], [1.114, 8.47, 7.852], [4.863, 2.186, 10.44], [3.417, 3.47, 12.146], [8.049, 5.33, 6.13], [6.78, 2.412, 8.583], [0.158, 4.269, 14.228], [6.089, 2.103, 6.066], [2.906, 4.525, 7.981], [10.309, 2.303, 10.276], [0.042, 10.028, 6.053], [8.144, 2.967, 11.342], [5.863, 4.591, 12.801], [6.75, 5.894, 5.325], [3.041, 5.563, 9.223], [5.01, 10.016, 11.909], [1.043, 8.726, 6.26], [5.406, 8.16, 9.877], [2.514, 9.02, 5.701], [9.442, 9.755, 8.386], [1.113, 1.682, 9.461], [4.476, 9.098, 7.604], [2.471, 8.307, 11.526], [7.927, 3.803, 6.638], [6.234, 9.77, 14.281], [8.487, 1.21, 6.835], [9.423, 3.68, 10.66], [1.849, 0.342, 10.099], [0.017, 8.71, 9.01], [10.248, 4.521, 11.736], [3.513, 2.834, 6.044], [10.234, 5.438, 13.076], [9.676, 3.008, 14.722], [0.571, 7.324, 5.599], [4.574, 1.642, 6.417], [4.758, 7.742, 8.438], [3.646, 3.234, 10.557], [8.127, 3.419, 14.361], [6.288, 0.115, 9.676], [4.216, 1.046, 14.043], [0.358, 5.767, 6.038], [2.3, 2.775, 9.741], [0.22, 9.126, 10.553], [5.62, 6.753, 7.501], [9.351, 6.058, 8.564], [1.985, 5.916, 10.434], [9.05, 4.726, 9.475], [4.083, 9.208, 6.023], [4.176, 4.694, 10.022], [2.281, 6.696, 11.862], [9.804, 0.37, 7.257], [9.67, 7.37, 9.361], [4.896, 7.964, 5.299], [0.142, 5.61, 7.659], [4.504, 1.344, 8.022], [7.408, 9.056, 11.521], [3.631, 6.078, 12.607], [0.369, 1.413, 7.962], [4.37, 0.25, 5.6], [4.239, 4.592, 13.027], [9.456, 5.36, 5.303], [1.053, 6.416, 12.888], [3.315, 7.041, 8.604], [1.567, 9.68, 11.291], [6.056, 9.412, 10.763], [8.207, 6.273, 7.45], [3.06, 4.377, 6.358], [7.349, 2.369, 7.047], [6.408, 7.602, 17.786], [9.826, 5.244, 23.645], [6.33, 8.051, 23.7], [8.049, 10.22, 19.512], [1.08, 9.202, 23.269], [9.828, 10.494, 23.646], [8.077, 3.952, 23.274], [8.059, 1.12, 18.003], [1.078, 7.732, 21.879], [1.077, 5.208, 21.687], [2.827, 5.244, 23.64], [0.76, 6.242, 17.97], [9.93, 2.963, 16.32], [2.828, 1.368, 22.171], [6.324, 3.816, 19.929], [8.08, 9.201, 23.274], [6.325, 2.802, 23.701], [6.327, 1.365, 22.176], [1.078, 3.952, 23.269], [8.076, 2.481, 21.887], [5.952, 2.49, 16.286], [2.829, 6.618, 22.171], [7.994, 5.003, 19.567], [4.586, 10.458, 21.688], [6.359, 1.085, 20.027], [2.829, 8.054, 23.696], [4.584, 5.208, 21.689], [4.578, 3.952, 23.271], [4.567, 0.849, 18.088], [2.86, 6.084, 19.714], [1.019, 10.212, 19.546], [8.079, 7.731, 21.885], [8.193, 6.311, 18.014], [9.782, 9.081, 19.874], [8.077, 5.205, 21.691], [2.602, 7.592, 18.039], [9.744, 7.684, 18.412], [2.8, 2.049, 18.194], [4.581, 7.732, 21.883], [9.826, 1.366, 22.174], [2.723, 9.089, 19.731], [2.802, 2.255, 16.15], [1.447, 3.584, 18.378], [6.387, 6.396, 20.071], [8.077, 10.456, 21.691], [6.175, 2.377, 18.448], [6.328, 5.242, 23.648], [9.81, 1.141, 19.998], [2.79, 6.942, 16.302], [0.936, 1.026, 17.954], [1.076, 10.457, 21.687], [9.752, 2.411, 18.3], [9.831, 8.054, 23.697], [4.581, 9.962, 19.538], [4.582, 9.202, 23.272], [1.076, 2.481, 21.88], [0.92, 5.083, 19.575], [9.76, 3.874, 19.71], [5.436, 5.767, 17.783], [9.793, 6.399, 20.07], [6.33, 6.616, 22.174], [4.579, 2.483, 21.881], [9.827, 6.617, 22.172], [6.329, 10.492, 23.65], [2.83, 10.495, 23.639], [6.653, 7.327, 15.898], [2.826, 2.804, 23.695], [6.399, 9.07, 19.559], [4.8, 5.139, 19.524], [2.699, 1.143, 20.027], [9.828, 2.804, 23.698], [8.232, 8.914, 17.792], [4.503, 8.43, 18.059], [1.127, 10.372, 12.632], [1.687, 0.532, 14.804], [4.016, 4.17, 14.58], [9.906, 1.514, 14.15], [1.918, 4.807, 16.005], [4.262, 3.407, 18.571], [6.65, 1.442, 13.025], [8.902, 6.173, 13.474], [7.089, 3.222, 12.811], [7.888, 3.585, 18.036], [7.076, 4.915, 16.06], [7.611, 0.69, 15.627], [4.414, 2.442, 15.293], [0.929, 8.808, 17.893], [9.033, 0.459, 11.87], [6.896, 7.528, 13.515]]}, "structure_after_r2SCAN": {"cell_angstrom": [10.5, 10.5, 29.0], "elements": "Si Si Si O O O O O Si O O O O O O O O O Si O Si O O O Si O O O O O Si O Si O O Si Si O Si Si Si O O O Si O O O Si O O Si O Si Si O O O O O O O O Si O O O Si Si O Si Si Hf O O Hf Hf O Hf O O O O O O Hf O Hf O Hf Hf O O Hf Hf O O O O Hf O O Hf O O O O Hf Hf Hf O Hf O O O O O Hf O O O O O Hf O Hf Hf O Hf O O O Hf O Hf O O O O O Hf O O O O O Sr O O Sr O O O Ga O Sr Sr Ga O Sr Sr", "tags": "10100011001001011011010010101011010110001111011001101101000110010101100012212221222112122222121212221112112111221111212111212122111122222121112111111111111111111", "positions_angstrom": [[5.31, 0.304, 13.192], [5.356, 6.507, 5.918], [5.592, 1.506, 9.2], [4.18, 5.397, 5.757], [1.628, 4.806, 5.685], [1.114, 8.47, 7.852], [4.831, 2.22, 10.427], [3.295, 3.488, 12.108], [8.049, 5.33, 6.13], [6.78, 2.412, 8.583], [-0.072, 4.31, 14.138], [6.089, 2.103, 6.066], [2.906, 4.525, 7.981], [10.247, 2.32, 10.254], [0.042, 10.028, 6.053], [8.057, 2.99, 11.289], [5.712, 4.62, 12.756], [6.75, 5.894, 5.325], [3.007, 5.575, 9.222], [4.893, 9.993, 11.802], [1.043, 8.726, 6.26], [5.413, 8.145, 9.862], [2.514, 9.02, 5.701], [9.442, 9.755, 8.386], [1.069, 1.7, 9.477], [4.476, 9.098, 7.604], [2.392, 8.337, 11.531], [7.927, 3.803, 6.638], [6.079, 9.802, 14.174], [8.487, 1.21, 6.835], [9.345, 3.687, 10.619], [1.794, 0.389, 10.172], [0.017, 8.71, 9.01], [10.176, 4.566, 11.651], [3.513, 2.834, 6.044], [10.09, 5.494, 12.982], [9.432, 3.054, 14.607], [0.571, 7.324, 5.599], [4.574, 1.642, 6.417], [4.758, 7.742, 8.438], [3.592, 3.248, 10.538], [7.895, 3.477, 14.248], [6.266, 0.13, 9.65], [4.01, 1.026, 13.879], [0.358, 5.767, 6.038], [2.259, 2.79, 9.71], [0.176, 9.148, 10.542], [5.62, 6.753, 7.501], [9.351, 6.058, 8.564], [1.924, 5.946, 10.398], [8.989, 4.714, 9.417], [4.083, 9.208, 6.023], [4.135, 4.711, 10.029], [2.178, 6.73, 11.837], [9.804, 0.37, 7.257], [9.678, 7.364, 9.361], [4.896, 7.964, 5.299], [0.142, 5.61, 7.659], [4.504, 1.344, 8.022], [7.356, 9.095, 11.495], [3.52, 6.113, 12.572], [0.369, 1.413, 7.962], [4.37, 0.25, 5.6], [4.093, 4.624, 12.989], [9.456, 5.36, 5.303], [0.936, 6.442, 12.841], [3.315, 7.041, 8.604], [1.483, 9.708, 11.338], [6.012, 9.427, 10.725], [8.207, 6.273, 7.45], [3.06, 4.377, 6.358], [7.349, 2.369, 7.047], [6.004, 7.633, 17.574], [9.418, 5.267, 23.425], [5.922, 8.074, 23.481], [7.656, 10.23, 19.311], [0.672, 9.225, 23.05], [9.42, 10.517, 23.426], [7.669, 3.974, 23.054], [7.682, 1.162, 17.842], [0.67, 7.755, 21.659], [0.668, 5.23, 21.467], [2.419, 5.267, 23.421], [0.377, 6.279, 17.747], [9.645, 2.981, 16.197], [2.42, 1.391, 21.951], [5.929, 3.842, 19.71], [7.672, 9.224, 23.054], [5.917, 2.824, 23.482], [5.919, 1.388, 21.956], [0.67, 3.975, 23.049], [7.668, 2.503, 21.668], [5.634, 2.465, 16.114], [2.421, 6.641, 21.951], [7.6, 5.041, 19.352], [4.178, 10.48, 21.468], [5.945, 1.086, 19.815], [2.421, 8.077, 23.476], [4.175, 5.231, 21.469], [4.17, 3.975, 23.052], [4.173, 0.874, 17.879], [2.465, 6.118, 19.497], [0.63, 10.236, 19.329], [7.671, 7.754, 21.665], [7.789, 6.348, 17.802], [9.394, 9.098, 19.641], [7.669, 5.228, 21.471], [2.214, 7.638, 17.83], [9.348, 7.714, 18.17], [2.424, 2.082, 18.0], [4.173, 7.755, 21.663], [9.418, 1.389, 21.954], [2.324, 9.114, 19.513], [2.462, 2.249, 15.947], [1.095, 3.619, 18.222], [5.98, 6.416, 19.844], [7.669, 10.478, 21.472], [5.798, 2.396, 18.254], [5.919, 5.265, 23.428], [9.437, 1.158, 19.79], [2.41, 7.037, 16.077], [0.57, 1.047, 17.725], [0.668, 10.48, 21.467], [9.369, 2.451, 18.144], [9.423, 8.076, 23.477], [4.195, 9.991, 19.329], [4.174, 9.225, 23.052], [0.668, 2.504, 21.66], [0.526, 5.135, 19.366], [9.374, 3.921, 19.514], [4.997, 5.814, 17.573], [9.391, 6.438, 19.84], [5.921, 6.638, 21.955], [4.171, 2.505, 21.662], [9.419, 6.64, 21.953], [5.92, 10.515, 23.43], [2.421, 10.517, 23.42], [6.281, 7.315, 15.698], [2.418, 2.827, 23.475], [6.013, 9.082, 19.341], [4.397, 5.156, 19.317], [2.303, 1.168, 19.812], [9.42, 2.826, 23.479], [7.844, 8.964, 17.552], [4.109, 8.494, 17.835], [0.957, 10.347, 12.672], [1.273, 0.394, 14.94], [3.844, 4.202, 14.532], [9.65, 1.552, 14.036], [1.67, 4.844, 15.873], [3.88, 3.447, 18.327], [6.46, 1.462, 12.884], [8.767, 6.27, 13.309], [6.91, 3.227, 12.693], [7.51, 3.62, 17.83], [6.586, 4.904, 15.867], [7.394, 0.753, 15.487], [4.097, 2.393, 15.132], [0.539, 8.86, 17.64], [8.947, 0.467, 11.832], [6.701, 7.545, 13.379]]}, "run_times": ["melt and quench of 2 cells with the learned potential PET-MAD, 64 runs (161 atoms): 2,079 to 7,228 s each on 4 vCPUs (AMD EPYC, Intel Xeon).", "r²SCAN relaxation, 128 runs (161 atoms): 100 to 903 s each on 16 vCPUs (AMD EPYC, Intel Xeon).", "HSE06 single point, 4 runs (161 atoms): 386 to 603 s each on 16 vCPUs (AMD EPYC)."]}